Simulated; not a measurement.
{"material": "amorphous SiO₂/largely crystalline HfO₂ with an oxide layer of 75% Dy and 25% Ce", "family": "dipole layers between amorphous silica and largely crystalline hafnia", "design": {"dopant": "Ce", "codopant": "Dy", "share": 75}, "added_cations_1e14_per_cm2": {"Ce": 1.81, "Dy": 5.44}, "method": "Learned potentials made this structure. NEP89 quenched the two films, and PET-MAD relaxed them, and then, with every mass set to 25 u, melted the middle of the stack at 5000 K, held it at 3200 K for 4.5 ps, cooled it to 1400 K in 9 ps and then to 100 K, and relaxed it. r²SCAN in our DFT code at 500 eV (PAW, Γ point, dipole correction) then relaxed it for up to 12 steps, towards 0.12 eV/Å. Atoms tagged 0 stayed where the potentials put them, and those tagged 2 moved as one body. The undoped stacks' and crystalline oxides' values were calculated beforehand in our DFT code, with the same PAW files. A threshold shift is the vacuum step of a blank, which is the same stack with a layer of HfO₂, less this stack's. The learned potential is poor for open 4f shells, so it melted Y in place of Dy, and only the DFT relaxation tells the two apart. There Dy is trivalent, with its 4f electrons held in the core, so their levels are left out of the gap.", "check_against_measurements": "This method missed its check: for six elements, differences between mean shifts were 0.32 V off, where 0.25 was allowed and predicting no change gives 0.44. That supports a large change's direction, and not its size. The other quantities are unchecked. No measured shift was compared for Ce. Measured with Dy alone, in other stacks: about −0.25 V from a 1 nm cap, of which an unknown share reached the interface (Van Elshocht et al., Journal of Vacuum Science and Technology B 27, 209, 2009).", "limits": "There is no silicon channel, gate metal or fixed charge, and the layer was put at the interface by hand. The potentials have no explicit long-range electrostatics. PET-MAD's energies favour large dipoles more than r²SCAN's do, so it probably exaggerates differences between layers. The slab's free faces can set its gap. The melt's height is fixed by an assumed volume for each oxide, which the added thickness mostly repeats.", "note": "This is one small glass. Its step scatters from glass to glass by 0.6 to 1.2 V, depending on the layer, so only the mean of many is a prediction. A state's shares are as our DFT code divides it among the atoms, and another division would give other shares.", "caution": "Some of these results are doubtful; see the notes after them.", "zero_of_the_shifts": "The blank only adds HfO₂ to HfO₂, which should shift nothing, yet its vacuum step lies 0.26 ± 0.05 V from that of the stack with no layer, for an unknown cause. So the zero of these shifts is unsure by about that much, and those from the blank were mostly more negative than the measured ones.", "threshold_shift_of_all_cells_V": {"mean": -0.515, "standard_error": 0.065, "cells": 123, "mean_from_the_stack_with_no_layer": -0.246}, "r2SCAN": {"vacuum_step_hafnia_less_silica_eV": -2.288, "slab_gap_eV": 0.596, "highest_filled_state_shares": {"Si": 0.01, "O": 0.95, "Hf": 0.01, "Dy": 0.03, "Ce": 0.0}, "lowest_empty_state_shares": {"Si": 0.0, "O": 0.04, "Hf": 0.0, "Dy": 0.0, "Ce": 0.96}, "threshold_shift_V": 0.683, "largest_force_left_eV_per_angstrom": 0.119, "dopants": {"Ce": {"effective_coordination_number": 4.56, "oxygen_bond_angstrom": 2.239, "share_of_its_oxygens_on_Si": 0.18, "share_of_its_oxygens_on_Hf": 0.91}, "Dy": {"effective_coordination_number": 5.46, "oxygen_bond_angstrom": 2.288, "share_of_its_oxygens_on_Si": 0.54, "share_of_its_oxygens_on_Hf": 0.46}}, "Si_O_Si_bridges": 39, "oxygens_on_one_Si": 18, "O_O_bonds": 0}, "structure_from_the_learned_potentials": {"cell_angstrom": [10.5, 10.5, 30.0], "elements": "Si Si O O Si O O Si O Si Si Si O O O O Si Si O O O O Si O O O O O Si O Si O O O O O Si O Si O Si O O O O O O O O O Si O Si Si Si Si O Si O O O O O Si Si O O O O O O Si O Hf O Hf O O O O O O O O O Hf O Hf Hf O O O O O O Hf Hf O Hf Hf O O O O O O Hf Hf O Hf Hf Hf O O Hf O Hf O O Hf O Hf O O Hf Hf O Hf O O O O O O Hf O O O O Hf O Hf O O Dy O O O Ce O Dy O Dy O Dy O Ce O Dy O O O Dy O O", "tags": "011000010001101000101101010110100101011010111000000101110001111011010101222121111121211212211212111121122221112122212222222212112221112211221111111111111111111111111", "positions_angstrom": [[4.136, 7.156, 6.67], [6.586, 0.274, 14.283], [7.999, 2.96, 11.751], [8.192, 3.64, 8.989], [0.783, 10.255, 6.322], [3.46, 0.611, 9.354], [5.888, 6.121, 8.889], [2.764, 6.63, 11.145], [10.328, 5.417, 8.267], [1.398, 2.364, 6.816], [1.23, 7.497, 6.241], [7.02, 7.967, 13.218], [7.16, 1.782, 13.846], [1.045, 3.868, 6.392], [2.568, 2.816, 10.323], [9.166, 0.664, 9.187], [3.33, 0.616, 7.747], [4.938, 7.411, 9.286], [5.402, 7.754, 13.35], [4.761, 0.127, 7.208], [8.323, 7.938, 17.685], [7.755, 6.958, 14.253], [5.347, 4.935, 7.867], [3.057, 0.894, 12.122], [4.253, 4.158, 8.776], [6.287, 0.364, 15.91], [7.31, 9.97, 7.423], [1.46, 6.616, 10.163], [9.011, 6.886, 11.299], [4.71, 5.647, 6.551], [8.749, 3.745, 10.522], [0.608, 2.029, 8.197], [0.932, 1.259, 5.687], [1.032, 0.704, 10.441], [3.703, 7.352, 8.229], [3.34, 5.115, 11.178], [5.804, 9.42, 7.492], [5.029, 3.155, 11.156], [2.881, 3.62, 15.576], [8.168, 1.87, 7.042], [10.458, 1.573, 9.599], [9.794, 10.191, 6.919], [1.275, 9.739, 13.778], [5.184, 0.306, 13.507], [10.029, 7.161, 12.483], [0.265, 6.257, 5.798], [1.03, 7.616, 7.871], [5.348, 8.243, 6.424], [2.071, 10.156, 7.341], [5.714, 8.797, 8.995], [7.937, 3.423, 7.415], [10.142, 2.911, 10.444], [8.584, 0.428, 7.666], [2.58, 1.214, 10.606], [3.843, 3.826, 10.322], [8.364, 5.61, 14.884], [6.418, 3.913, 7.238], [10.377, 4.962, 6.705], [2.784, 7.264, 5.814], [4.116, 7.482, 10.675], [8.839, 5.281, 10.995], [9.829, 2.201, 13.734], [4.492, 7.003, 18.529], [0.256, 6.779, 9.036], [8.407, 2.805, 13.34], [7.575, 7.603, 11.726], [2.973, 2.084, 7.117], [9.509, 7.445, 9.82], [0.846, 8.879, 5.471], [9.93, 5.698, 15.26], [8.918, 4.305, 6.46], [9.673, 8.81, 17.248], [3.584, 0.224, 24.465], [10.204, 7.222, 23.001], [6.07, 1.972, 22.701], [4.785, 5.506, 19.947], [6.068, 5.472, 22.708], [10.235, 7.33, 20.87], [3.02, 5.249, 15.667], [7.693, 3.163, 20.164], [2.519, 7.2, 12.641], [4.195, 2.893, 16.343], [0.819, 8.97, 22.709], [3.192, 0.474, 15.415], [0.816, 5.473, 22.714], [4.466, 6.37, 14.611], [2.222, 7.814, 19.533], [2.291, 1.973, 24.093], [6.178, 3.812, 16.478], [8.832, 3.721, 24.47], [8.793, 1.978, 22.506], [7.062, 6.434, 19.857], [7.831, 0.676, 19.457], [3.546, 1.979, 22.509], [5.099, 0.284, 20.804], [10.204, 3.722, 22.998], [5.997, 1.921, 19.884], [9.469, 5.157, 18.849], [4.373, 0.783, 16.918], [9.615, 2.009, 20.127], [6.069, 8.971, 22.706], [10.144, 0.164, 20.915], [2.999, 4.733, 19.83], [3.544, 8.97, 22.512], [3.582, 3.722, 24.468], [8.79, 5.471, 22.513], [2.29, 5.471, 24.098], [4.174, 8.899, 19.788], [6.193, 2.005, 17.858], [0.861, 9.018, 20.369], [2.29, 8.97, 24.096], [2.844, 1.722, 20.435], [8.832, 0.225, 24.46], [8.831, 7.222, 24.471], [7.539, 8.97, 24.094], [1.298, 5.643, 17.818], [10.207, 0.222, 22.993], [6.391, 3.721, 24.519], [3.541, 5.471, 22.511], [7.541, 1.973, 24.09], [3.581, 7.221, 24.466], [4.957, 0.223, 22.995], [6.394, 0.224, 24.519], [1.141, 3.72, 24.525], [6.517, 6.88, 17.727], [7.539, 5.471, 24.096], [6.212, 8.842, 19.101], [8.341, 5.002, 20.412], [1.144, 0.223, 24.519], [1.141, 7.224, 24.529], [6.391, 7.222, 24.522], [4.738, 7.264, 20.956], [5.118, 3.55, 20.802], [0.426, 8.164, 16.471], [4.953, 3.722, 22.994], [8.793, 8.968, 22.511], [10.074, 3.877, 20.967], [5.402, 7.118, 16.116], [0.819, 1.974, 22.706], [4.954, 7.22, 22.995], [9.602, 2.218, 18.153], [8.067, 1.224, 17.313], [2.993, 7.796, 15.069], [5.828, 4.877, 18.163], [1.31, 1.377, 14.216], [7.986, 2.908, 16.264], [1.145, 2.307, 19.828], [7.546, 5.468, 16.344], [1.103, 5.501, 19.84], [9.117, 10.188, 16.582], [10.202, 4.204, 16.919], [7.415, 9.482, 13.753], [4.802, 2.481, 13.098], [4.02, 1.727, 18.89], [3.42, 9.419, 13.5], [5.433, 4.516, 14.666], [7.99, 8.919, 20.055], [10.166, 9.203, 18.789], [0.741, 7.655, 14.149], [8.124, 4.303, 13.945], [2.908, 3.062, 14.028], [1.436, 3.049, 16.088], [2.618, 7.382, 17.185], [2.482, 10.276, 20.388], [3.828, 9.58, 17.894]]}, "structure_after_r2SCAN": {"cell_angstrom": [10.5, 10.5, 30.0], "elements": "Si Si O O Si O O Si O Si Si Si O O O O Si Si O O O O Si O O O O O Si O Si O O O O O Si O Si O Si O O O O O O O O O Si O Si Si Si Si O Si O O O O O Si Si O O O O O O Si O Hf O Hf O O O O O O O O O Hf O Hf Hf O O O O O O Hf Hf O Hf Hf O O O O O O Hf Hf O Hf Hf Hf O O Hf O Hf O O Hf O Hf O O Hf Hf O Hf O O O O O O Hf O O O O Hf O Hf O O Dy O O O Ce O Dy O Dy O Dy O Ce O Dy O O O Dy O O", "tags": "011000010001101000101101010110100101011010111000000101110001111011010101222121111121211212211212111121122221112122212222222212112221112211221111111111111111111111111", "positions_angstrom": [[4.136, 7.156, 6.67], [6.576, -0.038, 14.014], [7.996, 2.735, 11.595], [8.192, 3.64, 8.989], [0.783, 10.255, 6.322], [3.46, 0.611, 9.354], [5.888, 6.121, 8.889], [2.776, 6.53, 11.073], [10.328, 5.417, 8.267], [1.398, 2.364, 6.816], [1.23, 7.497, 6.241], [6.96, 7.691, 13.061], [7.172, 1.462, 13.645], [1.045, 3.868, 6.392], [2.554, 2.788, 10.332], [9.166, 0.664, 9.187], [3.33, 0.616, 7.747], [4.938, 7.411, 9.286], [5.348, 7.502, 13.209], [4.761, 0.127, 7.208], [8.296, 7.482, 17.413], [7.669, 6.616, 14.044], [5.347, 4.935, 7.867], [3.007, 0.795, 12.083], [4.253, 4.158, 8.776], [6.247, 0.009, 15.638], [7.31, 9.97, 7.423], [1.452, 6.543, 10.143], [8.934, 6.79, 11.201], [4.71, 5.647, 6.551], [8.762, 3.664, 10.492], [0.608, 2.029, 8.197], [0.932, 1.259, 5.687], [1.012, 0.67, 10.43], [3.703, 7.352, 8.229], [3.418, 5.054, 11.154], [5.804, 9.42, 7.492], [5.041, 3.023, 11.089], [2.875, 3.316, 15.412], [8.168, 1.87, 7.042], [10.459, 1.559, 9.584], [9.794, 10.191, 6.919], [1.296, 9.5, 13.598], [5.213, -0.001, 13.193], [9.904, 7.127, 12.398], [0.265, 6.257, 5.798], [1.03, 7.616, 7.871], [5.348, 8.243, 6.424], [2.071, 10.156, 7.341], [5.714, 8.797, 8.995], [7.937, 3.423, 7.415], [10.195, 2.911, 10.426], [8.584, 0.428, 7.666], [2.554, 1.183, 10.577], [3.866, 3.75, 10.294], [8.318, 5.297, 14.677], [6.418, 3.913, 7.238], [10.377, 4.962, 6.705], [2.784, 7.264, 5.814], [4.08, 7.476, 10.661], [8.819, 5.178, 11.01], [9.827, 1.952, 13.572], [4.424, 6.498, 18.241], [0.256, 6.779, 9.036], [8.393, 2.511, 13.165], [7.45, 7.411, 11.541], [2.973, 2.084, 7.117], [9.473, 7.403, 9.774], [0.846, 8.879, 5.471], [9.878, 5.359, 15.037], [8.918, 4.305, 6.46], [9.626, 8.371, 16.986], [3.549, -0.321, 24.135], [10.168, 6.677, 22.672], [6.035, 1.427, 22.371], [4.655, 4.98, 19.647], [6.032, 4.926, 22.379], [10.223, 6.81, 20.546], [3.034, 4.943, 15.584], [7.633, 2.618, 19.874], [2.503, 6.999, 12.588], [4.183, 2.553, 16.151], [0.783, 8.425, 22.379], [3.239, 0.192, 15.122], [0.781, 4.928, 22.385], [4.405, 6.05, 14.36], [2.181, 7.323, 19.218], [2.256, 1.428, 23.763], [6.16, 3.434, 16.235], [8.797, 3.176, 24.14], [8.758, 1.432, 22.176], [7.202, 6.115, 19.642], [7.783, 0.135, 19.139], [3.511, 1.434, 22.179], [5.087, -0.284, 20.48], [10.168, 3.177, 22.668], [5.95, 1.396, 19.605], [9.373, 4.606, 18.53], [4.36, 0.389, 16.67], [9.563, 1.472, 19.806], [6.033, 8.426, 22.376], [10.099, -0.365, 20.606], [2.901, 4.196, 19.495], [3.509, 8.425, 22.183], [3.546, 3.176, 24.138], [8.755, 4.926, 22.183], [2.254, 4.926, 23.768], [4.13, 8.405, 19.466], [6.151, 1.572, 17.601], [0.845, 8.52, 20.075], [2.254, 8.425, 23.767], [2.777, 1.239, 20.131], [8.797, -0.32, 24.13], [8.796, 6.677, 24.142], [7.503, 8.425, 23.764], [1.159, 5.151, 17.526], [10.171, -0.323, 22.663], [6.356, 3.176, 24.189], [3.506, 4.926, 22.182], [7.505, 1.428, 23.76], [3.546, 6.676, 24.136], [4.921, -0.322, 22.665], [6.358, -0.321, 24.189], [1.106, 3.175, 24.195], [6.46, 6.461, 17.474], [7.503, 4.926, 23.766], [6.177, 8.326, 18.737], [8.258, 4.464, 20.098], [1.108, -0.322, 24.19], [1.106, 6.679, 24.199], [6.355, 6.677, 24.192], [4.72, 6.742, 20.635], [5.063, 3.036, 20.502], [0.408, 7.747, 16.253], [4.918, 3.176, 22.664], [8.757, 8.423, 22.181], [10.013, 3.364, 20.632], [5.404, 6.705, 15.858], [0.783, 1.429, 22.376], [4.918, 6.675, 22.666], [9.553, 1.707, 17.854], [7.999, 0.764, 17.023], [3.012, 7.502, 14.921], [5.886, 4.442, 17.997], [1.348, 1.147, 13.889], [7.948, 2.502, 16.041], [1.08, 1.771, 19.518], [7.507, 5.085, 16.127], [0.971, 4.988, 19.505], [9.054, 9.724, 16.304], [10.077, 3.716, 16.563], [7.44, 9.17, 13.588], [4.795, 2.218, 12.975], [3.971, 1.257, 18.618], [3.437, 9.148, 13.348], [5.378, 4.166, 14.448], [7.956, 8.36, 19.736], [10.091, 8.73, 18.537], [0.728, 7.461, 13.972], [8.048, 3.976, 13.788], [2.905, 2.884, 13.84], [1.435, 2.704, 15.875], [2.559, 6.851, 16.925], [2.452, 9.783, 20.089], [3.844, 9.16, 17.618]]}, "notes_on_the_results": {"known_limit": "Where our DFT code holds a lanthanide's 4f shell in the core, it uses pslibrary's PAW files with an added f projector. That projector was set by agreement with VASP, so a repeat in VASP isn't wholly independent. "}, "run_times": ["melt and quench of 2 cells with the learned potential PET-MAD, 64 runs (165 atoms): 2,135 to 6,013 s each on 4 vCPUs (AMD EPYC, Intel Xeon).", "r²SCAN relaxation in our DFT code, 128 runs (165 atoms): 300 to 4,334 s each on 16 vCPUs (AMD EPYC, Intel Xeon).", "HSE06 single point in our DFT code, 4 runs (165 atoms): 596 to 1,143 s each on 16 vCPUs (AMD EPYC, Intel Xeon)."]}